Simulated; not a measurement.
{"material": "amorphous SiO₂/largely crystalline HfO₂ with an oxide layer of 75% Ta and 25% Sn", "family": "dipole layers between amorphous silica and largely crystalline hafnia", "design": {"dopant": "Ta", "codopant": "Sn", "share": 25}, "added_cations_1e14_per_cm2": {"Sn": 1.81, "Ta": 5.44}, "method": "Learned potentials made this structure. NEP89 quenched the two films, and PET-MAD relaxed them, and then, with every mass set to 25 u, melted the middle of the stack at 5000 K, held it at 3200 K for 4.5 ps, cooled it to 1400 K in 9 ps and then to 100 K, and relaxed it. r²SCAN at 500 eV (PAW, Γ point, dipole correction) then relaxed it for up to 12 steps, towards 0.12 eV/Å. Atoms tagged 0 stayed where the potentials put them, and those tagged 2 moved as one body. The undoped stacks' and crystalline oxides' values were calculated beforehand in the DFT code, with the same PAW files. A threshold shift is the vacuum step of a blank, which is the same stack with a layer of HfO₂, less this stack's.", "check_against_measurements": "This method missed its check: for six elements, differences between mean shifts were 0.32 V off, where 0.25 was allowed and predicting no change gives 0.44. That supports a large change's direction, and not its size. The other quantities are unchecked. No measured shift was compared for Sn.", "limits": "There is no silicon channel, gate metal or fixed charge, and the layer was put at the interface by hand. The potentials have no explicit long-range electrostatics. PET-MAD's energies favour large dipoles more than r²SCAN's do, so it probably exaggerates differences between layers. The slab's free faces can set its gap. The melt's height is fixed by an assumed volume for each oxide, which the added thickness mostly repeats.", "note": "This is one small glass. Its step scatters from glass to glass by 0.6 to 1.2 V, depending on the layer, so only the mean of many is a prediction. A state's shares are as the DFT code divides it among the atoms, and another division would give other shares.", "zero_of_the_shifts": "The blank only adds HfO₂ to HfO₂, which should shift nothing, yet its vacuum step lies 0.26 ± 0.05 V from that of the stack with no layer, for an unknown cause. So the zero of these shifts is unsure by about that much, and those from the blank were mostly more negative than the measured ones. This layer's mean shift is negative from the blank and positive from the stack with no layer, so the calculation doesn't show which way it moves a threshold.", "threshold_shift_of_all_cells_V": {"mean": -0.155, "standard_error": 0.073, "cells": 118, "mean_from_the_stack_with_no_layer": 0.145}, "r2SCAN": {"vacuum_step_hafnia_less_silica_eV": -1.297, "slab_gap_eV": 3.488, "highest_filled_state_shares": {"O": 0.93, "Si": 0.0, "Hf": 0.07, "Ta": 0.0, "Sn": 0.0}, "lowest_empty_state_shares": {"O": 0.46, "Si": 0.01, "Hf": 0.08, "Ta": 0.29, "Sn": 0.16}, "threshold_shift_V": -0.647, "largest_force_left_eV_per_angstrom": 0.063, "dopants": {"Sn": {"effective_coordination_number": 5.28, "oxygen_bond_angstrom": 2.03, "share_of_its_oxygens_on_Si": 0.3, "share_of_its_oxygens_on_Hf": 0.5}, "Ta": {"effective_coordination_number": 5.06, "oxygen_bond_angstrom": 1.939, "share_of_its_oxygens_on_Si": 0.28, "share_of_its_oxygens_on_Hf": 0.59}}, "Si_O_Si_bridges": 41, "oxygens_on_one_Si": 14, "O_O_bonds": 0}, "structure_from_the_learned_potentials": {"cell_angstrom": [10.5, 10.5, 30.0], "elements": "O O O O O Si Si O Si Si Si Si O O O O O O Si O O O Si O Si Si O Si Si O O O O O O Si O O O O Si O O O O Si Si Si O O O Si Si Si O O O O O O O Si O O O Si O O Si Si O O Hf Hf O Hf Hf O Hf O O O O O Hf O O O O Hf O O Hf Hf Hf Hf Hf O Hf O O Hf Hf O O O O O O O O Hf O O Hf O Hf O O O O O Hf O O Hf O O O O O Hf O O O O Hf O Hf O O O Hf O O Ta O O O O Sn O Ta O O O O Sn O O O O O O Ta Ta O O O Ta Ta", "tags": "111000101010110100111100010011000101110011101011010100111101110001110000212121122211121111122121111122212111222222222221211111122122211121121222111111111111111111111111111", "positions_angstrom": [[8.004, 2.803, 11.289], [1.342, 7.754, 10.153], [8.678, 6.7, 13.758], [3.056, 2.138, 5.565], [9.836, 2.84, 7.857], [6.588, 8.017, 8.814], [8.76, 6.011, 12.319], [6.633, 6.939, 7.61], [2.808, 8.237, 9.619], [5.746, 5.693, 7.122], [4.48, 3.334, 12.164], [9.728, 3.36, 6.303], [9.43, 9.742, 10.697], [3.245, 6.412, 14.906], [7.892, 8.933, 8.659], [1.925, 0.386, 11.99], [4.562, 0.267, 6.732], [6.863, 2.815, 7.797], [5.839, 6.043, 11.347], [3.033, 2.733, 11.524], [8.859, 0.783, 12.772], [6.243, 7.112, 10.147], [1.737, 2.535, 6.398], [1.404, 1.349, 7.474], [3.181, 6.99, 6.977], [0.574, 6.316, 10.303], [0.522, 5.616, 8.806], [4.098, 9.515, 7.598], [9.114, 9.766, 12.277], [5.336, 9.518, 12.889], [2.936, 9.624, 8.75], [5.341, 8.984, 8.488], [10.031, 4.957, 6.428], [0.397, 2.468, 12.196], [1.696, 6.51, 6.576], [1.636, 1.872, 11.322], [3.788, 8.493, 10.862], [2.981, 8.605, 13.275], [3.284, 7.019, 8.612], [5.412, 4.876, 8.483], [6.676, 9.195, 13.775], [0.871, 1.705, 9.879], [4.963, 4.662, 11.246], [1.871, 3.975, 7.167], [7.242, 10.379, 14.72], [6.883, 3.196, 6.203], [0.868, 5.057, 12.96], [1.755, 6.937, 15.063], [3.531, 8.483, 6.476], [4.385, 3.914, 13.671], [0.426, 2.668, 5.442], [4.317, 8.37, 12.37], [5.512, 3.273, 8.597], [0.095, 1.511, 8.43], [9.617, 6.623, 11.048], [7.298, 5.555, 11.865], [1.343, 5.353, 11.409], [9.715, 4.675, 12.699], [6.562, 4.777, 6.073], [7.264, 0.575, 10.207], [8.587, 7.994, 16.403], [8.473, 10.214, 9.473], [9.449, 0.382, 8.332], [4.343, 6.039, 6.397], [8.344, 2.953, 5.595], [6.674, 1.92, 10.978], [5.596, 2.529, 9.958], [5.036, 6.924, 12.459], [0.892, 5.282, 7.268], [4.426, 1.811, 6.355], [4.299, 2.592, 7.778], [5.72, 2.302, 5.507], [7.471, 1.826, 24.128], [7.463, 3.066, 20.362], [2.218, 0.683, 24.547], [0.445, 8.368, 20.359], [3.97, 1.833, 24.127], [2.884, 3.588, 16.134], [7.636, 8.665, 20.213], [2.215, 5.936, 24.555], [0.468, 3.086, 22.548], [9.218, 8.376, 24.496], [4.811, 6.492, 19.901], [5.885, 0.1, 17.122], [0.034, 8.431, 16.954], [5.723, 0.683, 24.55], [6.055, 2.905, 16.263], [1.043, 1.409, 19.647], [0.818, 9.652, 18.54], [3.854, 3.408, 20.34], [6.387, 1.736, 19.325], [0.465, 5.612, 22.74], [3.966, 7.086, 24.125], [1.968, 5.665, 18.309], [9.218, 9.744, 23.018], [9.928, 0.92, 18.281], [3.939, 8.148, 20.414], [5.71, 4.08, 20.954], [5.65, 5.558, 18.398], [10.497, 4.837, 18.797], [9.216, 5.934, 24.558], [0.467, 1.829, 24.128], [5.719, 9.748, 23.022], [5.765, 9.18, 20.786], [5.718, 5.939, 24.554], [2.178, 9.52, 20.87], [7.514, 4.539, 18.938], [9.802, 10.22, 16.486], [7.47, 0.361, 22.73], [5.717, 3.125, 24.502], [9.219, 3.121, 24.51], [2.217, 9.75, 23.018], [2.215, 8.378, 24.491], [0.467, 8.338, 22.538], [7.468, 7.084, 24.127], [0.467, 0.365, 22.732], [9.218, 4.494, 23.035], [7.477, 3.084, 22.549], [5.714, 8.379, 24.497], [3.53, 1.268, 17.733], [3.969, 8.338, 22.539], [2.153, 4.28, 21.065], [0.534, 3.329, 20.148], [8.204, 9.824, 18.597], [9.744, 2.597, 14.803], [4.227, 4.806, 15.457], [1.11, 6.501, 16.538], [7.473, 8.333, 22.54], [3.967, 5.611, 22.742], [3.765, 5.812, 17.516], [3.971, 0.364, 22.734], [5.718, 4.499, 23.032], [2.22, 3.124, 24.502], [9.177, 7.081, 20.846], [9.182, 4.433, 20.889], [3.69, 9.297, 18.827], [0.466, 7.086, 24.124], [0.446, 2.202, 17.199], [1.314, 2.598, 15.475], [9.217, 0.678, 24.548], [9.352, 9.618, 20.868], [7.47, 5.61, 22.741], [2.215, 4.497, 23.031], [3.97, 3.086, 22.545], [3.643, 1.444, 20.324], [9.108, 2.623, 12.868], [1.374, 8.55, 15.276], [6.347, 7.938, 14.727], [7.799, 8.909, 12.6], [10.15, 7.337, 18.638], [7.6, 6.56, 15.414], [10.424, 9.275, 13.091], [1.633, 9.875, 13.573], [7.533, 3.196, 13.937], [5.612, 2.087, 12.232], [0.905, 6.479, 13.754], [7.365, 7.017, 18.967], [7.733, 10.023, 16.613], [2.06, 7.051, 19.827], [5.994, 5.717, 16.314], [1.467, 3.989, 13.95], [2.262, 3.778, 18.874], [4.893, 3.676, 18.543], [9.19, 2.186, 19.722], [8.008, 3.085, 15.745], [5.395, 1.787, 17.704], [8.491, 4.832, 16.151], [1.828, 0.805, 14.728], [8.242, 1.644, 17.015], [2.664, 0.344, 19.178], [8.954, 5.857, 19.438]]}, "structure_after_r2SCAN": {"cell_angstrom": [10.5, 10.5, 30.0], "elements": "O O O O O Si Si O Si Si Si Si O O O O O O Si O O O Si O Si Si O Si Si O O O O O O Si O O O O Si O O O O Si Si Si O O O Si Si Si O O O O O O O Si O O O Si O O Si Si O O Hf Hf O Hf Hf O Hf O O O O O Hf O O O O Hf O O Hf Hf Hf Hf Hf O Hf O O Hf Hf O O O O O O O O Hf O O Hf O Hf O O O O O Hf O O Hf O O O O O Hf O O O O Hf O Hf O O O Hf O O Ta O O O O Sn O Ta O O O O Sn O O O O O O Ta Ta O O O Ta Ta", "tags": "111000101010110100111100010011000101110011101011010100111101110001110000212121122211121111122121111122212111222222222221211111122122211121121222111111111111111111111111111", "positions_angstrom": [[8.062, 2.777, 11.25], [1.359, 7.765, 10.153], [8.723, 6.675, 13.688], [3.056, 2.138, 5.565], [9.836, 2.84, 7.857], [6.588, 8.017, 8.814], [8.802, 5.978, 12.262], [6.633, 6.939, 7.61], [2.82, 8.237, 9.616], [5.746, 5.693, 7.122], [4.536, 3.309, 12.127], [9.728, 3.36, 6.303], [9.502, 9.714, 10.654], [3.322, 6.384, 14.823], [7.892, 8.933, 8.659], [1.982, 0.351, 11.911], [4.562, 0.267, 6.732], [6.863, 2.815, 7.797], [5.884, 6.014, 11.319], [3.099, 2.702, 11.477], [8.976, 0.763, 12.73], [6.271, 7.111, 10.143], [1.737, 2.535, 6.398], [1.404, 1.349, 7.474], [3.181, 6.99, 6.977], [0.608, 6.32, 10.286], [0.522, 5.616, 8.806], [4.098, 9.515, 7.598], [9.216, 9.741, 12.24], [5.443, 9.504, 12.774], [2.936, 9.624, 8.75], [5.341, 8.984, 8.488], [10.031, 4.957, 6.428], [0.494, 2.472, 12.174], [1.696, 6.51, 6.576], [1.698, 1.851, 11.28], [3.832, 8.457, 10.831], [3.1, 8.617, 13.255], [3.284, 7.019, 8.612], [5.412, 4.876, 8.483], [6.757, 9.198, 13.699], [0.885, 1.707, 9.862], [5.003, 4.64, 11.205], [1.871, 3.975, 7.167], [7.306, 10.404, 14.621], [6.883, 3.196, 6.203], [0.924, 5.06, 12.913], [1.841, 6.921, 14.995], [3.531, 8.483, 6.476], [4.45, 3.896, 13.626], [0.426, 2.668, 5.442], [4.403, 8.353, 12.323], [5.512, 3.273, 8.597], [0.095, 1.511, 8.43], [9.647, 6.612, 11.005], [7.345, 5.509, 11.808], [1.399, 5.356, 11.367], [9.777, 4.66, 12.64], [6.562, 4.777, 6.073], [7.302, 0.54, 10.225], [8.679, 8.022, 16.296], [8.501, 10.193, 9.472], [9.449, 0.382, 8.332], [4.343, 6.039, 6.397], [8.344, 2.953, 5.595], [6.72, 1.902, 10.96], [5.636, 2.505, 9.941], [5.093, 6.894, 12.438], [0.892, 5.282, 7.268], [4.426, 1.811, 6.355], [4.299, 2.592, 7.778], [5.72, 2.302, 5.507], [7.585, 1.88, 23.986], [7.563, 3.092, 20.234], [2.332, 0.736, 24.406], [0.559, 8.402, 20.237], [4.085, 1.886, 23.986], [2.962, 3.582, 16.071], [7.742, 8.684, 20.094], [2.329, 5.99, 24.414], [0.582, 3.14, 22.407], [9.332, 8.43, 24.355], [4.876, 6.519, 19.785], [5.993, 0.119, 17.018], [0.13, 8.452, 16.85], [5.837, 0.736, 24.409], [6.142, 2.918, 16.158], [1.132, 1.416, 19.565], [0.942, 9.676, 18.403], [3.961, 3.425, 20.216], [6.482, 1.759, 19.224], [0.58, 5.665, 22.599], [4.08, 7.14, 23.984], [2.093, 5.666, 18.224], [9.333, 9.797, 22.877], [10.018, 0.922, 18.211], [4.043, 8.195, 20.283], [5.823, 4.14, 20.798], [5.762, 5.574, 18.326], [10.618, 4.876, 18.69], [9.33, 5.988, 24.417], [0.582, 1.883, 23.987], [5.834, 9.801, 22.881], [5.878, 9.203, 20.645], [5.832, 5.992, 24.413], [2.286, 9.564, 20.731], [7.636, 4.554, 18.805], [9.895, 10.24, 16.381], [7.585, 0.415, 22.589], [5.832, 3.178, 24.361], [9.333, 3.174, 24.369], [2.332, 9.804, 22.877], [2.329, 8.431, 24.35], [0.581, 8.391, 22.397], [7.583, 7.137, 23.986], [0.581, 0.418, 22.591], [9.332, 4.547, 22.894], [7.592, 3.138, 22.408], [5.828, 8.432, 24.356], [3.619, 1.276, 17.578], [4.083, 8.392, 22.398], [2.266, 4.342, 20.92], [0.645, 3.346, 20.03], [8.313, 9.842, 18.479], [9.829, 2.615, 14.738], [4.313, 4.792, 15.413], [1.208, 6.493, 16.47], [7.587, 8.387, 22.399], [4.081, 5.664, 22.601], [3.875, 5.81, 17.41], [4.086, 0.418, 22.593], [5.832, 4.552, 22.891], [2.334, 3.177, 24.361], [9.275, 7.11, 20.732], [9.291, 4.477, 20.757], [3.803, 9.331, 18.69], [0.58, 7.139, 23.983], [0.544, 2.196, 17.12], [1.406, 2.59, 15.404], [9.331, 0.731, 24.407], [9.468, 9.657, 20.723], [7.584, 5.664, 22.6], [2.329, 4.55, 22.89], [4.084, 3.14, 22.404], [3.748, 1.463, 20.17], [9.189, 2.609, 12.818], [1.478, 8.539, 15.207], [6.424, 7.953, 14.662], [7.895, 8.894, 12.55], [10.225, 7.384, 18.528], [7.682, 6.581, 15.351], [10.519, 9.235, 13.049], [1.727, 9.866, 13.52], [7.614, 3.199, 13.877], [5.671, 2.067, 12.215], [0.956, 6.485, 13.701], [7.451, 7.036, 18.858], [7.838, 10.064, 16.498], [2.16, 7.098, 19.703], [6.1, 5.716, 16.238], [1.542, 4.003, 13.899], [2.371, 3.76, 18.754], [4.995, 3.687, 18.414], [9.296, 2.24, 19.594], [8.102, 3.125, 15.684], [5.484, 1.805, 17.598], [8.609, 4.871, 16.079], [1.93, 0.801, 14.662], [8.335, 1.667, 16.927], [2.755, 0.368, 19.026], [9.066, 5.883, 19.321]]}, "run_times": ["melt and quench of 2 cells with the learned potential PET-MAD, 64 runs (171 atoms): 2,475 to 5,397 s each on 4 vCPUs (AMD EPYC, Intel Xeon).", "r²SCAN relaxation, 128 runs (171 atoms): 139 to 2,448 s each on 16 vCPUs (AMD EPYC, Intel Xeon).", "HSE06 single point, 4 runs (171 atoms): 484 to 1,053 s each on 16 vCPUs (AMD EPYC, Intel Xeon)."]}